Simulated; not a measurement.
{"formula": "KBaNpO4", "space_group": "I4mm", "property": "refractive index and optical absorption", "method": {"name": "r²SCAN by independent particles, moved to HSE06's gap, without excitons, local fields, phonons or spin–orbit coupling", "program": "dft", "known_error": "We have no test on magnets, and in our tests on 54 other crystals with direct gaps over 1.2 eV, it missed the refractive index measured below the gap by 3% on average."}, "notes": ["Spin–orbit coupling, which is left out, splits a partly filled f shell, and may change the gap and this spectrum markedly.", "The onsets share the error of HSE06's gap. We have no test on such magnets, and in our tests on four magnetic dioxides of actinides HSE06 missed the measured gap by 0.3 eV on average.", "Coordinates of k are in the reciprocal axes of the conventional cell.", "The remaining notes are on the crystal's structure and ground state.", "A partly filled 5f shell has several states in r²SCAN, and a calculation can end in one that is up to 0.1 eV per atom above the lowest, with another gap and another ranking of the magnetic orders.", "The ground state's moments on neptunium are the spins alone, without the orbital moments that spin–orbit coupling brings. The real moments on neptunium, and their order, may be quite different, or they may vanish.", "r²SCAN puts the filled 5f levels of neptunium too high and the empty ones too low, so the real gap may be much wider than r²SCAN's, as it was by 1.5 to 2 eV in our tests of three dioxides.", "With spin–orbit coupling a gap in r²SCAN is usually too narrow, so it needn't be nearer the real one than the gap without.", "r²SCAN can choose the wrong magnetic order, or give one to a crystal that really has none."], "caution": "Some of these results are doubtful; see the notes after them.", "structure": {"cell": {"a": 4.412, "c": 13.104}, "sites": [["K", "2a", 0, 0, 0], ["Ba", "2a", 0, 0, 0.2911], ["Np", "2a", 0, 0, 0.6425], ["O", "2a", 0, 0, 0.4897], ["O", "2a", 0, 0, 0.7974], ["O", "4b", 0, 0.5, 0.1539]], "relaxed_in": "r²SCAN", "starting_structure": "a calculated one from the Alexandria database"}, "values": {"refractive_index_at_long_wavelengths": 1.88, "electronic_permittivity": 3.55, "refractive_index_at_589_nm": 1.92, "refractive_index_at_589_nm_by_polarisation": {"across c": 1.9, "along c": 1.97}, "birefringence_at_long_wavelengths": 0.082, "birefringence_at_589_nm": 0.076, "abbe_number": 28, "onset_of_direct_absorption_at_1_per_μm_eV": 3.24, "onset_above_band_gap_eV": 0.64, "onset_of_direct_absorption_at_10_per_μm_eV": 5.59, "direct_absorption_at_589_nm_per_μm": 0, "efficiency_of_an_ideal_solar_cell_0.5_μm_thick_by_direct_absorption_percent": 1.9}, "ground_state": {"method": "r²SCAN", "program": "dft", "energy_above_hull_meV_per_atom": 0, "magnetic_order": "ferromagnetic", "kind_of_order_is_decided_in_this_method": false}, "notes_on_the_results": {"notes": ["Every transition is moved up by 2.14 eV, which makes the least direct gap 3.22 eV, as in HSE06. The band gap in HSE06 is 2.60 eV, and without phonons nothing is absorbed between the two.", "The transition across r²SCAN's least direct gap, at a point near k = (0.17, 0, 0.91), is weak: its Kane energy 2|p|²/m is 0.01 eV, as a mean over polarisations (0.02 across c and 0.00 along c). No transition at that point up to 3.0 eV higher has a mean Kane energy of 1 eV.", "Some polarisation reaches 1 per μm at 3.22 eV, and at 5.13 eV all of them do, a spread of 1.91 eV. By axis, it is first reached at 3.23 eV across c and 5.12 eV along c.", "Up to 10 eV, the mean ε₂, smoothed by 0.1 eV, has peaks of 0.61 at 4.1 eV and 5.3 at 8.6 eV.", "Sunlight (AM1.5G) offers 5.0 mA/cm² above the band gap of 2.60 eV, of which a film 500 nm thick on a mirror, with no reflection at its front, absorbs 0.9 by direct transitions. With only the radiative loss of a perfect absorber with that gap, a film's efficiency would be 1.9%. With so indirect a gap a real film also absorbs with a phonon's help, as silicon does, and could be far more efficient. That is as uncertain as the absorption near the edge.", "The shift exceeds the gap that it corrects, so the strength of the absorption near the edge is uncertain. Where that absorption is strong, the index is uncertain too, even at long wavelengths. In a magnet one shift for all transitions is crude, and those within an ion's own shell, which colour many such crystals, are missing. Its magnetic order, with its orbitals, has less symmetry than the given structure, and so adds to any difference between polarisations. Domains, or warmth, would average that part out. With Np, spin–orbit coupling could lower the edge by anything from almost nothing to about 1.2 eV, and no value from this spectrum is corrected for that. If p, d or f levels of Np form a band edge, spin–orbit coupling mixes them, which can brighten a weak or forbidden transition, though not one that parity forbids, and can shrink the spread between polarisations. r²SCAN misplaces the f levels of Np, so the transitions from or to them are unreliable.", "The order of its spins splits polarisations that the given structure makes alike, so the spread of the onsets is unsure, and the birefringence may owe something to that order.", "The remaining notes are on the crystal's structure and ground state.", "The magnetic order is undecided, since the lowest states are too close to rank with confidence.", "The gap depends on the order: in r²SCAN and on the same k-points, another state, with opposed spins and no net moment, has a gap that is 0.31 eV wider.", "A distortion to a lower symmetry strains the crystal by up to 0.4% and shifts atoms by up to 0.05 Å, which is averaged out in the structure that is given."]}, "run_times": {"this_property": ["HSE06 single point with band energies, 2 runs (7 atoms, 60 k-points, bands at 6 k-points, spin-polarised): 4.2 to 4.8 min each on 16 vCPUs (Intel Xeon).", "PBEsol+U single point, 3 runs (7 atoms, 30 k-points, spin-polarised): 16 to 47 s each on 4 vCPUs (Intel Xeon), summing to 1.8 min.", "PBEsol+U search for the lowest filling of the orbitals (7 atoms, 30 k-points, spin-polarised, light settings): 1.9 min on 4 vCPUs (Intel Xeon).", "r²SCAN single point with independent-particle optics, 2 runs (7 atoms, 288 k-points, spin-polarised): 2.6 min (1 k-point for the optics, 28 empty bands) and 83 min (43 empty bands, k·p interpolation between the k-points) on 4 vCPUs (Intel Xeon).", "Together these used 8.4 vCPU-hours."]}}